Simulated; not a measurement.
{"formula": "Ag2ZnIn2S5", "space_group": "Cm", "property": "band gap", "method": {"name": "HSE06, without phonons or spin–orbit coupling, but for the values that name the coupling", "program": "dft", "known_error": "In our tests on 80 compounds of Cu or Ag, HSE06 missed the measured gap by 0.35 eV on average, and was usually too narrow."}, "notes": ["Coordinates of k are in the reciprocal axes of the conventional cell."], "values": {"band_gap_eV": 1.24, "gap_type": "direct", "valence_top_at": "Γ", "conduction_bottom_at": "Γ", "least_direct_gap_eV": 1.24, "band_gap_with_spin_orbit_eV": 1.24}, "structure": {"cell": {"a": 20.968, "b": 3.983, "c": 5.85, "beta": 106.11}, "sites": [["Ag", "2a", 0, 0, 0], ["Ag", "2a", 0.2121, 0, 0.2053], ["Zn", "2a", 0.4121, 0, 0.4126], ["In", "2a", 0.6036, 0, 0.6119], ["In", "2a", 0.8095, 0, 0.8001], ["S", "2a", 0.1068, 0, 0.8678], ["S", "2a", 0.3171, 0, 0.0668], ["S", "2a", 0.5037, 0, 0.2748], ["S", "2a", 0.7065, 0, 0.4745], ["S", "2a", 0.9033, 0, 0.6208]], "relaxed_in": "r²SCAN", "starting_structure": "a calculated one, made by putting other elements into a structure from the Materials Project or the Crystallography Open Database and relaxing it with the learned potential PET-OMat"}, "ground_state": {"method": "r²SCAN", "program": "dft", "energy_above_hull_meV_per_atom": 21, "band_gap_eV": 0.6, "magnetic_order": "none"}, "notes_on_the_results": {"notes": ["The valence bands are as high at the zone-boundary point k = (1, 0, 0), to within 0.01 eV.", "Spin–orbit coupling doesn't change the gap in r²SCAN on this structure, and so is taken not to change HSE06's."]}, "run_times": {"this_property": ["HSE06 single point (10 atoms, 100 k-points): 3.4 min on 16 vCPUs (Intel Xeon).", "r²SCAN+SOC single point with band energies (10 atoms, 60 k-points, with a search for the band edges): 3.9 min on 16 vCPUs (Intel Xeon).", "Together these used 2.0 vCPU-hours.", "Of these, the runs added for a study of the band edges with spin–orbit coupling used 63 vCPU-minutes."]}}